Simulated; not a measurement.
{"property": "capture of carriers at a defect's level", "host": "monoclinic ZrO₂", "formula": "ZrO2", "space_group": "P2_1/c", "defect": "Ru on a site of Zr", "symbol": "Ru_Zr", "level": "(+1/0)", "series": ["Capture at the levels of Ru_Zr in monoclinic ZrO₂", "Capture at the (+1/0) level of Ru_Zr in monoclinic ZrO₂, alone and with a neighbouring defect", "Capture at the (+1/0) level of defects on a site of Zr in monoclinic ZrO₂", "Capture at the (+1/0) level of Ru on a cation's site, in several hosts"], "method": "Every value is calculated by DFT, and not measured, in our plane-wave PAW DFT code. Each is under its method's name: the screened hybrid HSE06; DD-r²SCAN, which is r²SCAN with a share of 1/ε∞ = 0.206 of unscreened exact exchange; the middle-range hybrid HISS; or plain r²SCAN, whose gap is too narrow. The cell has 144 sites, on r²SCAN's lattice, with one mean-value k-point and smooth cutoffs centred on 510 eV (HSE06 and HISS) and 540 eV (DD-r²SCAN and r²SCAN). Each charge's start came from a search of many sites, shapes and spins in r²SCAN and HSE06. HSE06 relaxed those starts. To find two states that a downhill path joins, one charge's structure is then given the other charge and relaxed. Each method relaxed both states at those spins, and followed each along the line through the minima, with closed shells kept unpolarised. Lower electronic states were searched for at both minima's structures, and not at the other points. The points take a looser SCF tolerance than the default, which moved a test's energy by under 0.2 meV. Where the carrier leaves its orbital on the defect, the difference of the two curves is extended as a straight line. Levels have Kumagai and Oba's correction (Phys. Rev. B 89, 195205), and count from that method's own band edges. The ions beyond the cell are added, as a second vibration that a point charge displaces, to the relaxation energies, Huang–Rhys factors, light, barriers and cross-sections. Cross-sections follow Alkauskas, Yan and Van de Walle (Phys. Rev. B 90, 075202), on each method's anharmonic curves. All take HSE06's electron–phonon coupling with the bands within 26 meV of the edge, uncorrected for the cell's charge, and a point charge's Sommerfeld factor at HSE06's harmonic mean mass. That analysis is by our own code. There is no spin–orbit coupling, dispersion term, vibrational entropy or narrowing of the gap by vibrations.", "lab_check": {"result": "This kind missed most of the marks that were set before it was compared with measurements. Only its levels passed. The figures are HSE06's, mostly for Si, Ge and GaN, and no gate oxide or silicon nitride was checked.", "levels": "Passed in HSE06 and DD-r²SCAN, and missed in the other two. 55 of 57 were found, and missed by 0.13 eV on average (10% of the gap), and by up to 0.67. DD-r²SCAN's missed by 0.13, HISS's by 0.18 and r²SCAN's by 0.28. Differences within a host missed by 0.14 eV, which is 90% of their mean size, though those over 0.2 eV had the right sign in 93% of pairs. The only three in oxides (Ga₂O₃ and ZnO) were all about 0.4 eV too shallow (34 to 71% of their depth). HSE06's gaps of GaN and AlN are 8% too narrow, and the other hybrids' 5 to 16% too wide. Oxides' gaps may be further off.", "relaxation_energies": "Missed. 20 were too large by 0.17 eV on average (53% of the measured mean), as an offset and not a factor, and the other hybrids' were larger still. In GaN about 0.07 eV of that comes from how the measured ones are defined. Changes within a host were good to 28%, and those over 0.1 eV had the right sign in 96% of pairs. Ten phonon energies were 37% too low, largely as they leave out the ions beyond the cell.", "light": "Missed. All 16 energies were too low, by 0.45 eV on average (17%; DD-r²SCAN's missed by 12% and HISS's by 11%) and by up to 1.3 in ZnO, though changes over 0.2 eV within a host all had the right sign. Ten widths in GaN were within 11% on average, but their order was unreliable.", "cross_sections": "Missed badly. 30 of 44 got a value. The 16 that release under three times their relaxation energy were off by a median factor of 10, and by up to 10⁵. The other 14 were off by a median factor of about 6,000, and by up to 10¹⁰ or more, nearly all too low, as were all 7 at attractive centres.", "barriers": "Missed. The cross-sections' own had a value for only 11, which missed by 0.02 eV on average, or as much as their size. Of the 16 classical barriers on the curves, 8 were under 0.1 eV, and the rest were 0.12 to 2.3 eV. So a high barrier or a small cross-section here doesn't show that the real capture is slow."}, "known_error": "A random sample, of 69 levels of 25 defects, was repeated in HSE06 in a cell about twice as large, at one k-point. In gaps over 2 eV the levels moved by 0.3% of the gap on average, the relaxation energies by 1.5% of their mean and the barriers by 5% of theirs. In narrower gaps those were 1.3%, 7% and 27%, the last mostly in a few cases. Cross-sections typically moved under twofold, but at worst by over 10⁵ (in Ge). By the later, fuller set of those repeats, about one in nine distances between the minima, and one in seven Huang–Rhys factors, moved by 10% or more. Searching 26 crossings in all coordinates changed their barriers by about 20% of their mean, and lowered 5 by over 0.1 eV. In a small cell, VASP's HSE06 repeated 172 sums of the two relaxation energies to 0.3% of their mean in the wider gaps, and to 0.5% in the narrower. In one more it ended in another electronic state, and was 55% higher. A barrier that rests on an extended curve is rough. Searching 47 defects again, with three times the random moves, found a state that was over 0.1 eV lower at 5 of their 154 stable charges (3%), all in oxides.", "definitions": "Q is the mass-weighted distance along the straight line from the higher charge's minimum (x = 0) to the lower's (x = 1). A charge's relaxation energy is its energy at the other's structure above its own minimum. Its phonon energy is from the cell's curvature along Q about that minimum, and its Huang–Rhys factor counts the phonons in its relaxation. A barrier on the curves is the least classical energy at which the two states meet, with the carrier at its band's edge. Tunnelling or a crossing off the line can make a real activation energy far lower, and a repulsive centre's field adds to it. Marcus's is (released − λ)²/4λ, for the mean relaxation energy λ, where the two are within twofold. A capture is inverted if it releases more than the final charge's relaxation energy. Light's energies are vertical ones, between the level and that band's edge. They're given where they lie in the gap and both charges keep the carrier on the defect, and don't show that it glows. A width is at half height, for a Gaussian. It takes one vibration along the line for all those in the cell, and so is narrower than they would give wherever soft and stiff ones both take part. A cross-section is for direct capture by many phonons alone, into one final structure, and is the coefficient over √(3kT/m), with the density-of-states mass. It leaves out capture through excited or hydrogen-like states, other vibrations, Auger capture and light, so a real one can be far larger. The carrier is taken to be in its band, though many oxides trap holes by themselves. A host's atom between the sites, with an empty site beside it, has sometimes just swung aside by about 1 Å, with its bonds whole. A small v is a vacancy.", "notes_with_values_in_HSE06_unless_they_name_another_method": ["In this host HSE06 traps a hole with no defect, about 0.18 eV from its band's edge. So a defect binds one only by as much as its level is deeper than that."], "band_gap_eV": {"HSE06": 5.29, "DD-r²SCAN": 6.01, "HISS": 6.14, "r²SCAN": 4.15}, "level_above_valence_band_eV": {"HSE06": 1.91, "DD-r²SCAN": 2.28, "HISS": 2.13, "r²SCAN": 1.49}, "distance_between_the_minima_u½Å": {"HSE06": 1.54, "DD-r²SCAN": 1.5, "HISS": 1.51, "r²SCAN": 1.39}, "longest_move_of_an_atom_Å": {"HSE06": 0.15, "DD-r²SCAN": 0.14, "HISS": 0.14, "r²SCAN": 0.14}, "part_of_each_relaxation_energy_from_ions_beyond_the_cell_eV": 0.27, "states": [{"charge": 1, "net_spin_μB": 3, "relaxation_energy_eV": {"HSE06": 0.81, "DD-r²SCAN": 0.83, "HISS": 0.89, "r²SCAN": 0.69}, "phonon_energy_meV": {"HSE06": 45, "DD-r²SCAN": 47, "HISS": 49, "r²SCAN": 44}, "Huang_Rhys_factor": {"HSE06": 15.0, "DD-r²SCAN": 15.0, "HISS": 16.0, "r²SCAN": 13.0}}, {"charge": 0, "net_spin_μB": 2, "structure_in_HSE06": "One Ru lies on a 7-fold site of Zr, with 6 O at 1.89 to 2.17 Å.", "relaxation_energy_eV": {"HSE06": 0.85, "DD-r²SCAN": 0.87, "HISS": 0.94, "r²SCAN": 0.74}, "phonon_energy_meV": {"HSE06": 46, "DD-r²SCAN": 48, "HISS": 50, "r²SCAN": 45}, "Huang_Rhys_factor": {"HSE06": 16.0, "DD-r²SCAN": 16.0, "HISS": 17.0, "r²SCAN": 14.0}}], "electron_capture": {"reaction": "Ru_Zr(+1) + e⁻ → Ru_Zr(0)", "centre": "attractive", "energy_released_eV": {"HSE06": 3.38, "DD-r²SCAN": 3.73, "HISS": 4.0, "r²SCAN": 2.66}, "barrier_rests_on_an_extended_curve_in": "HSE06, DD-r²SCAN, HISS and r²SCAN", "barrier_on_the_curves_eV": {"DD-r²SCAN": "over 2.5", "HISS": "over 2.5"}, "Marcus's_barrier_eV": {"HSE06": 1.95, "DD-r²SCAN": 2.44, "HISS": "over 2.5", "r²SCAN": 1.32}, "emitted_light_eV": {"HSE06": 2.53, "DD-r²SCAN": 2.86, "HISS": 3.06, "r²SCAN": 1.92}, "its_width_at_0_K_eV": {"HSE06": 0.52, "DD-r²SCAN": 0.54, "HISS": 0.56, "r²SCAN": 0.5}, "absorbed_light_that_frees_the_carrier_eV": {"HSE06": 4.2, "DD-r²SCAN": 4.56, "HISS": 4.89, "r²SCAN": 3.36}, "doubts_on_the_cross_section": "In HSE06 the capture releases over three times its relaxation energy, where one vibration gives far too little, and other routes usually take over. An attractive centre often captures much faster through its hydrogen-like states.", "direct_multiphonon_cross_section_at_300_K_cm²": {"HSE06": "under 1e-24", "DD-r²SCAN": "under 1e-24", "HISS": "under 1e-24", "r²SCAN": 3.1e-24}, "in_HSE06": {"coupling_eV_per_u½Å": 0.0055, "coupling_taken_at": "Ru_Zr(0)", "Sommerfeld_factor_at_300_K": 9.7}}, "hole_capture": {"reaction": "Ru_Zr(0) + h⁺ → Ru_Zr(+1)", "centre": "neutral", "energy_released_eV": {"HSE06": 1.91, "DD-r²SCAN": 2.28, "HISS": 2.13, "r²SCAN": 1.49}, "Marcus's_barrier_eV": {"HSE06": 0.35, "DD-r²SCAN": 0.6, "HISS": 0.4, "r²SCAN": 0.21}, "emitted_light_eV": {"HSE06": 1.09, "DD-r²SCAN": 1.45, "HISS": 1.24, "r²SCAN": 0.8}, "its_width_at_0_K_eV": {"HSE06": 0.5, "DD-r²SCAN": 0.51, "HISS": 0.53, "r²SCAN": 0.47}, "absorbed_light_that_frees_the_carrier_eV": {"HSE06": 2.76, "DD-r²SCAN": 3.15, "HISS": 3.08, "r²SCAN": 2.23}, "direct_multiphonon_cross_section_at_300_K_cm²": {"HSE06": 3.7e-19, "DD-r²SCAN": 2.6e-21, "HISS": 9.4e-20, "r²SCAN": 6.9e-18}, "its_range_among_the_hybrids_in_decades": 2.2, "in_HSE06": {"coupling_eV_per_u½Å": 0.0096, "coupling_taken_at": "Ru_Zr(+1)", "Sommerfeld_factor_at_300_K": 1.0, "coefficient_at_300_K_cm³_per_s": 2.4e-12, "cross_section_cm²": {"150 K": 2.2e-19, "450 K": 9e-19}, "its_activation_energy_near_300_K_eV": 0.04}}, "agreement_between_methods": {"the_level_lies": {"in the gap's lower half": "HSE06, DD-r²SCAN, HISS and r²SCAN"}, "the_lower_barrier_on_the_curves_is": {"the hole's": "HSE06, DD-r²SCAN, HISS and r²SCAN"}, "the_electron's_capture_is": {"inverted": "HSE06, DD-r²SCAN, HISS and r²SCAN"}, "the_hole's_capture_is": {"inverted": "HSE06, DD-r²SCAN, HISS and r²SCAN"}, "range_of_λ_among_the_hybrids_as_percent_of_its_mean": 10}, "atoms_in_HSE06": {"orbital_that_takes_the_carrier": "By Löwdin's projections at x = 0.5 and one k-point, which can make like atoms differ, it has 70% on Ru1 (mostly d), 6% on O3 (mostly p) and 6% on O2 (mostly p), and 1% on the half of the atoms that is furthest from the defect.", "bonds_and_near_distances_that_change_most_Å_from_+1_to_0": ["O4–Zr3 2.521 → 2.359", "Zr2–O2 2.272 → 2.119", "O4–Ru1 2.040 → 2.173", "O2–Ru1 1.904 → 2.024", "O2–Zr1 2.266 → 2.177", "Zr2–O7 2.147 → 2.203"], "columns": "atom | place at x = 0, in Å from the defect's middle | move to x = 1, in Å | moments at x = 0 and 1, in μB | Bader charges likewise", "nearest_atoms": ["Ru1 | 0.00 0.00 0.00 | 0.01 0.00 -0.01 | 2.10 1.56 | 2.23 1.96", "O1 | -1.56 1.03 -0.10 | -0.01 0.01 0.01 | 0.20 0.16 | -1.12 -1.17", "O2 | -0.94 -1.40 0.90 | -0.05 -0.11 0.02 | 0.21 0.05 | -1.13 -1.23", "O3 | -0.67 -0.73 -1.66 | -0.05 -0.07 0.00 | 0.09 0.01 | -1.17 -1.21", "O5 | 1.56 -1.14 -0.65 | 0.02 -0.01 -0.03 | 0.08 0.07 | -1.27 -1.30", "O6 | 1.11 1.41 -1.02 | 0.03 0.03 0.01 | 0.04 0.01 | -1.29 -1.30", "Zr1 | -0.27 -2.24 2.89 | -0.02 0.02 -0.04 | 0.01 0.01 | 2.73 2.73", "Zr2 | -2.79 -2.69 0.63 | 0.05 0.02 0.00 | 0.01 0.00 | 2.73 2.73", "Zr3 | -0.36 2.96 2.87 | 0.03 -0.02 -0.01 | 0.00 0.00 | 2.72 2.73", "O7 | -4.33 -3.80 1.61 | -0.01 -0.01 0.01 | 0.00 0.00 | -1.38 -1.39"]}, "curves_in_HSE06": {"columns": "x | Q in u½Å | the cell's energy in eV above its own minimum, of Ru_Zr(+1) | of Ru_Zr(0). Brackets mark a point that the curve leaves out, as one charge's electrons are changing their state there or before it, and a dash one that wasn't obtained.", "points": ["-1.95 | -2.99 | 2.628 | –", "-1.47 | -2.26 | 1.423 | –", "-1.00 | -1.53 | 0.618 | –", "-0.50 | -0.77 | 0.149 | (1.283)", "0.00 | 0.00 | 0.000 | 0.584", "0.25 | 0.38 | 0.035 | 0.331", "0.50 | 0.77 | 0.139 | 0.148", "0.75 | 1.15 | 0.309 | 0.037", "1.00 | 1.54 | 0.543 | 0.000", "1.49 | 2.28 | 1.183 | 0.143", "1.99 | 3.06 | 2.119 | 0.608", "2.50 | 3.83 | 3.335 | 1.414", "3.00 | 4.61 | (4.417) | 2.622"]}, "host_crystal": {"primitive_cell_Å": ["5.1534 0.0000 -0.0098", "0.0000 5.2249 0.0000", "-0.8617 0.0000 5.2606"], "supercell_matrix": [[-1, -2, -1], [1, -2, 1], [-2, 1, 1]], "nearest_image_Å": 12.5, "means_over_directions_in_r²SCAN": {"optical_permittivity": 4.86, "static_permittivity": 20.1, "mean_longitudinal_optical_phonon_meV": 87}, "masses_of_one_band_and_valley_in_HSE06": {"electron": {"density_of_states": 3.1, "harmonic_mean": 1.4}, "hole": {"density_of_states": 3.3, "harmonic_mean": 2.6}}}, "run_times": ["HSE06 relaxation and search for lower electronic states in our DFT code, 3 runs (144 atoms): 41 to 60 s each on one H200.", "HSE06 in our DFT code: both charges' relaxations, the points of both curves, and the searches for lower electronic states (144 atoms): 271 s on one H200.", "HSE06 relaxation of the perfect supercell, and band edges in the primitive cell, in our DFT code (144 atoms): 16 s on one H200.", "HSE06 electron–phonon couplings with the band edges in our DFT code (144 atoms): 171 s on one H200.", "DD-r²SCAN in our DFT code: both charges' relaxations, the points of both curves, and the searches for lower electronic states (144 atoms): 348 s on one H200.", "DD-r²SCAN relaxation of the perfect supercell, and band edges in the primitive cell, in our DFT code (144 atoms): 24 s on one H200.", "HISS in our DFT code: both charges' relaxations, the points of both curves, and the searches for lower electronic states (144 atoms): 400 s on one H200.", "HISS relaxation of the perfect supercell, and band edges in the primitive cell, in our DFT code (144 atoms): 33 s on one H200.", "r²SCAN in our DFT code: both charges' relaxations, the points of both curves, and the searches for lower electronic states (144 atoms): 1,033 s on 32 vCPUs (Intel Xeon).", "r²SCAN relaxation of the perfect supercell, and band edges in the primitive cell, in our DFT code (144 atoms): 12 s on 32 vCPUs (AMD EPYC)."]}